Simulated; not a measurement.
{"formula": "SrTiO3", "space_group": "Pm-3m", "property": "a dopant's or impurity's charge states, levels and formation energy", "of": {"defect": "Li on Sr's site"}, "series": ["Guests on Sr's site in SrTiO3 (Pm-3m)", "Li on Sr's site in different crystals"], "results": {"r²SCAN": {"method": {"name": "r²SCAN supercell at one k-point, searched from several starting structures in PBEsol, corrected for its size, and set against HSE06's band edges, with the energies of the states that are stable or nearly so from a larger supercell of 130 atoms", "program": "VASP 6.6.1 for the supercells and the alignment of the band edges, and our DFT code for the host's permittivities, gap in HSE06 and competing phases, with our own scripts for the search, the relaxations and the size correction", "known_error": "As it's run here, 23 levels of single acceptors were 0.20 eV from measured ones on average, or 48% of their mean depth, and mostly too deep. It gave no value for 1 more, which may be the harder ones. The tests of the method as it's run here weren't blind: the calculation, and our rules for which values count, were refined after results on those cases had been seen, though nothing was fitted to them. With earlier builds and no larger supercell, a blind test missed our pass mark on 15 acceptors, whose depths were 0.20 eV from measured ones on average (75% of the mean depth), and mostly too large. Formation energies were checked only for 8 interstitial 3d metals in Si, and were 0.43 eV (16%) from measured ones on average, and mostly too low.", "formation_energies": "They are VASP's, all raised by 0.01 eV, which is our DFT code's difference from it on single points at a charge of −1, each with its own elements. That is because VASP's PAW files here are lighter."}, "values": {"host_band_gap_in_HSE06_eV": 3.33, "stable_charges": [1, -1], "transition_levels": [{"charges": "+1/-1", "above_valence_band_eV": 0.62, "below_conduction_band_eV": 2.71}], "formation_energy_with_fermi_level_at_valence_band_top_eV": {"+1": 1.54, "-1": 2.78}, "formation_energy_with_fermi_level_in_mid_gap_eV": 1.11, "growth_for_these_energies": {"favours_the_defect": "most", "chemical_potentials_from_elements_at_0_K_eV": {"Li": -3.05, "Sr": -6.09}, "in_equilibrium_with": ["O₂ gas at 1000 K and 1 bar", "solid Li₂TiO₃ from the Materials Project", "solid Li₂SrTi₆O₁₄"]}, "further_charges_may_be_stable": true}, "bader_charges": {"method": "Bader's partition of r²SCAN's density in our DFT code, on VASP's structures and spins, in units of e. They are usually much smaller than formal charges.", "by_the_cell's_charge": {"+1": {"guest": 0.92, "atom_that_it_replaces": 1.63, "nearest_neighbours": [{"element": "O", "count": 5, "mean_charge": -1.19, "in_the_perfect_crystal": -1.32}]}, "−1": {"guest": 0.92, "atom_that_it_replaces": 1.63, "nearest_neighbours": [{"element": "O", "count": 4, "mean_charge": -1.35, "in_the_perfect_crystal": -1.32}]}}}, "second_code": {"method": "Our DFT code repeated the stable states in r²SCAN as single points on VASP's structures and spins, with its own PAW files and its own energies of the elements. It then searched each for a lower electronic state, with the spin free and the atoms held. The structures, the band edges, any change in a larger supercell and any hydrogen-like estimate are taken from the first calculation, so those aren't checked.", "levels_above_valence_band": {"(+1/−1)": {"VASP_eV": 0.62, "dft_eV": 0.66, "difference_as_percent_of_the_gap": 1.2}}, "formation_energy_from_the_elements_in_mid_gap": {"VASP_eV": 4.14, "dft_eV": 4.16, "difference_as_percent": 0.3}, "search_by_charge": {"+1": "It found no state more than 0.05 eV lower.", "−1": "It found no state more than 0.05 eV lower."}}}, "HSE06": {"method": {"name": "HSE06 supercell at one k-point, with the atoms relaxed from where r²SCAN left them after a search in PBEsol, and corrected for its size, with r²SCAN's changes of energy in a larger supercell of 130 atoms", "program": "Our DFT code, after the semilocal runs in VASP 6.6.1, with our own scripts for the search, the relaxations and the size correction", "known_error": "As it's run here, 22 levels of single acceptors were 0.12 eV from measured ones on average, or 29% of their mean depth. It gave no value for 2 more, which may be the harder ones. The tests of the method as it's run here weren't blind: the calculation, and our rules for which values count, were refined after results on those cases had been seen, though nothing was fitted to them."}, "values": {"host_band_gap_eV": 3.33, "stable_charges": [1, -1], "transition_levels": [{"charges": "+1/-1", "above_valence_band_eV": 0.74, "below_conduction_band_eV": 2.59}], "further_charges_may_be_stable": true}}, "DD-RSH-CAM": {"method": {"name": "DD-RSH-CAM supercell at one k-point, with the atoms relaxed from where r²SCAN left them after a search in PBEsol, and corrected for its size, with r²SCAN's changes of energy in a larger supercell of 130 atoms", "program": "Our DFT code, after the semilocal runs in VASP 6.6.1, with our own scripts for the search, the relaxations and the size correction", "known_error": "As it's run here, 20 levels of single acceptors were 0.53 eV from measured ones on average, or 122% of their mean depth, and mostly too deep. We count that as a miss. It gave no value for 4 more, which may be the harder ones. The tests of the method as it's run here weren't blind: the calculation, and our rules for which values count, were refined after results on those cases had been seen, though nothing was fitted to them."}, "values": {"host_band_gap_eV": 4.27, "stable_charges": [1, -1], "transition_levels": [{"charges": "+1/-1", "above_valence_band_eV": 1.23, "below_conduction_band_eV": 3.04}], "further_charges_may_be_stable": true}}}, "formation_energy_from_the_elements_in_mid_gap": {"about": "The guest comes from its element at 0 K, and any atom that it replaces returns to its own, so no compound limits their chemical potentials. The Fermi level is in the middle of HSE06's gap, and each method has its own lowest charge there. The elements have r²SCAN's structures and magnetic orders in each method, but for weak moments and moves worth under 0.05 eV, and any change that r²SCAN found in a larger supercell is added in each. Unless it's noted otherwise, the r²SCAN and rev-vdW-DF2 values are VASP's, shifted by our DFT code's difference from it on single points in r²SCAN. The HSE06 value comes from the same code and supercells as its levels, with no dispersion forces. The rev-vdW-DF2 value comes from single points in VASP on r²SCAN's structures and spins, at each charge within 0.5 eV of the lowest in r²SCAN. HSE06's and rev-vdW-DF2's formation energies haven't been checked against measurements.", "r²SCAN": {"program": "VASP, shifted towards our DFT code", "charge": -1, "energy_eV": 4.16}, "HSE06": {"program": "our DFT code", "charge": -1, "energy_eV": 3.84, "by_charge_with_fermi_level_at_valence_band_top_eV": {"+1": 4.03, "−1": 5.5}}, "rev-vdW-DF2": {"program": "VASP, shifted towards our DFT code", "charge": -1, "energy_eV": 4.0}, "agreement": {"on_the_sign": "they agree", "spread_eV": 0.32, "spread_as_percent_of_the_mean_size": 8}}, "explaining_quantities": {"about": "These are for the first supercell, and the charges that came out stable, except those whose energy is only an estimate. Each functional relaxes from the last one's structure, and stops once it's predicted to gain under 8 meV more (16 in r²SCAN, after its first step), so distances may be a few hundredths of an Å off its own minimum, or still the last one's. One k-point can split bonds that should be equal, by as much as 6% for a soft centre in a narrow gap, and so a splitting of that size doesn't show a real distortion. A guest's move off its site may be false too. Orbitals are Kohn–Sham ones at the supercell's one k-point, which misses the band edges, and count from that functional's own valence-band top with no correction for the cell's charge, so they aren't transition levels. The nearest atoms needn't all be bonded.", "host_band_edges_on_r²SCAN's_structure_with_the_mean_potentials_aligned": {"r²SCAN": {"valence_band_top_eV": 0.0, "conduction_band_bottom_eV": 2.24}, "HSE06": {"valence_band_top_eV": -0.7, "conduction_band_bottom_eV": 2.63}}, "r²SCAN": {"moments_and_shares": "within VASP's atomic spheres", "nearest_atoms_of_the_replaced_atom_Å": {"O": [2.76, 2.76, 2.76, 2.76, 2.76, 2.76, 2.76, 2.76, 2.76, 2.76, 2.76, 2.76]}, "by_charge": {"+1": {"nearest_atoms_Å": {"O": [2.08, 2.15, 2.2, 2.29, 2.45, 2.84, 3.05, 3.08], "Ti": [2.93, 3.0, 3.05, 3.16]}, "guest_off_its_site_Å": 0.72, "largest_move_of_a_host_atom_Å": 1.4, "the_cell's_moment_μB": 0, "highest_filled_orbital": {"eV": -0.24, "percent_on_the_guest": 0}, "lowest_empty_orbital": {"eV": 2.61, "percent_on_the_guest": 0}}, "-1": {"no_atom_moved_in_this_functional": true, "nearest_atoms_Å": {"O": [2.12, 2.12, 2.13, 2.13, 3.01, 3.01, 3.03], "Ti": [2.92, 2.92, 2.92, 2.93], "Sr": [3.02]}, "guest_off_its_site_Å": 1.0, "largest_move_of_a_host_atom_Å": 0.11, "the_cell's_moment_μB": 0, "highest_filled_orbital": {"eV": -0.18, "percent_on_the_guest": 0}, "lowest_empty_orbital": {"eV": 2.66, "percent_on_the_guest": 0}}}}, "HSE06": {"moments_and_shares": "Hirshfeld's and Voronoi's, in our DFT code", "nearest_atoms_of_the_replaced_atom_Å": {"O": [2.76, 2.76, 2.76, 2.76, 2.76, 2.76, 2.76, 2.76, 2.76, 2.76, 2.76, 2.76]}, "by_charge": {"+1": {"nearest_atoms_Å": {"O": [2.11, 2.14, 2.18, 2.58, 2.75, 3.05, 3.18], "Ti": [2.85, 2.93, 3.09, 3.2]}, "guest_off_its_site_Å": 0.83, "largest_move_of_a_host_atom_Å": 1.4, "the_cell's_moment_μB": 0, "highest_filled_orbital": {"eV": -0.23, "percent_on_the_guest": 0}, "lowest_empty_orbital": {"eV": 3.86, "percent_on_the_guest": 0}}, "-1": {"nearest_atoms_Å": {"O": [2.1, 2.11, 2.11, 3.02, 3.03, 3.05], "Ti": [2.91, 2.92, 2.92, 2.92], "Sr": [3.0]}, "guest_off_its_site_Å": 1.06, "largest_move_of_a_host_atom_Å": 0.15, "the_cell's_moment_μB": 0, "highest_filled_orbital": {"eV": -0.22, "percent_on_the_guest": 0}, "lowest_empty_orbital": {"eV": 3.87, "percent_on_the_guest": 0}}}}, "DD-RSH-CAM": {"moments_and_shares": "Hirshfeld's and Voronoi's, in our DFT code", "nearest_atoms_of_the_replaced_atom_Å": {"O": [2.76, 2.76, 2.76, 2.76, 2.76, 2.76, 2.76, 2.76, 2.76, 2.76, 2.76, 2.76]}, "by_charge": {"+1": {"nearest_atoms_Å": {"O": [2.0, 2.11, 2.13, 2.23, 2.63, 2.72, 3.08, 3.22], "Ti": [2.82, 2.86, 3.12], "Sr": [3.22]}, "guest_off_its_site_Å": 0.88, "largest_move_of_a_host_atom_Å": 1.4, "the_cell's_moment_μB": 0, "highest_filled_orbital": {"eV": -0.25, "percent_on_the_guest": 0}, "lowest_empty_orbital": {"eV": 4.79, "percent_on_the_guest": 0}}, "-1": {"nearest_atoms_Å": {"O": [2.05, 2.07, 2.08, 2.08, 3.05, 3.07, 3.07], "Ti": [2.88, 2.89, 2.9, 2.9], "Sr": [2.93]}, "guest_off_its_site_Å": 1.15, "largest_move_of_a_host_atom_Å": 0.17, "the_cell's_moment_μB": 0, "highest_filled_orbital": {"eV": -0.24, "percent_on_the_guest": 0}, "lowest_empty_orbital": {"eV": 4.8, "percent_on_the_guest": 0}}}}}, "structure": {"host": {"relaxed_in": "r²SCAN", "relaxed_by": "our DFT code", "cell": {"a": 3.907}, "sites": [["Sr", "1a", 0, 0, 0], ["Ti", "1b", 0.5, 0.5, 0.5], ["O", "3c", 0, 0.5, 0.5]], "starting_structure": "a measured one from the Crystallography Open Database"}, "defect_in_r²SCAN": {"supercell_vectors_Å": [[3.907, 7.813, 3.907], [3.907, 3.907, -7.813], [-3.907, 7.813, -3.907]], "the_16_nearest_atoms_from_the_guest_by_charge_Å": {"+1": [["O", 0.75, 1.42, 1.31], ["O", 1.83, -0.11, -1.11], ["O", -1.88, -0.18, -1.13], ["O", -0.01, 1.83, -1.37], ["O", 0.0, -2.17, -1.14], ["O", -1.99, 1.9, 0.72], ["Ti", -1.95, 1.79, -1.27], ["Ti", 1.95, 1.8, -1.41], ["Ti", 1.88, -2.09, -1.19], ["O", 2.06, -2.12, 0.75], ["O", 0.03, 1.64, 2.6], ["Ti", -1.97, -2.12, -1.28], ["O", -2.09, -2.29, 0.7], ["Sr", -0.03, -0.18, -3.24], ["O", -0.01, -2.1, 2.61], ["O", -2.12, -0.19, 2.6]], "-1": [["O", 0.0, -1.91, -0.92], ["O", 1.92, 0.01, -0.91], ["O", -1.92, 0.01, -0.91], ["O", 0.0, 1.93, -0.9], ["Ti", -1.94, -1.95, -0.97], ["Ti", 1.94, 1.95, -0.98], ["Ti", 1.96, -1.94, -0.97], ["Ti", -1.95, 1.96, -0.96], ["O", 2.01, -2.0, 1.02], ["O", -2.01, -2.0, 1.02], ["Sr", 0.0, 0.01, -3.02], ["O", 2.02, 2.02, 1.02], ["O", -2.02, 2.02, 1.02], ["O", -0.01, -2.0, 3.02], ["O", 0.0, 2.01, 3.01], ["O", -2.01, 0.01, 3.02]]}}}, "notes": {"on all the methods": ["The perfect crystal gains by a distortion that a defect or a carrier set off in another calculation, so it is probably unstable at 0 K. These numbers count from the undistorted form, and a state whose cell has taken up that distortion comes out too low.", "Charges from +1 to −1 were calculated, in a supercell of 60 atoms whose images lie 9.6 Å apart. There, at one mean-value k-point, away from Γ, VASP relaxed 48 defect structures with PBEsol, and then, with r²SCAN, the best at each charge that the defect held. A relaxation stops, often at its first step in the second functional, once it is predicted to gain under 4 meV more in the first or 8 meV in the second (16 after its first step), and that gain is counted. One that runs out of steps may have up to 50 meV left. The size correction (after Kumagai and Oba) uses a static permittivity taken as over 200. In our DFT code's perturbation theory with r²SCAN a polar vibration is imaginary, at 91i cm⁻¹, so the crystal has no static permittivity of its own, and that vibration is taken as real and very soft. Of the structures in PBEsol, 24 began from random distortions, at charges of +1 and −1, and twelve of these came to no usable end. Where PBEsol left other forms near the best there, the lowest few were relaxed in r²SCAN too. Next, two in PBEsol began from the best structure of a nearby charge. Last, at +1, ten in PBEsol began with two of the host's O atoms joined, which led to a lower state at a charge of +1. That stage, with its finds carried to nearby charges, lowered the first supercell's own state by 0.18 eV at +1. Since the first supercell's size can decide between close structures, three more of them, at a charge of −1, were relaxed in r²SCAN in a larger one too. No clearly lower state came of that.", "The search didn't go past a charge of +1, at which two O are bonded to each other. Such a state can often take a further hole, so a higher charge may be stable.", "This Li has no valence electron left to give once the defect's charge is −1, so at +1 the further holes are on the host's atoms.", "Only the nearest neighbours are listed, so longer bonds may be left out.", "Every value leaves out spin–orbit coupling, which in r²SCAN narrows the host's gap by 0.02 eV (1%).", "The host was relaxed with its symmetry kept. On a coarser k-mesh that both codes took, VASP's gap with the supercell's PAW files differs from our DFT code's in HSE06 by −0.077 eV (−2.3%), and in DD-RSH-CAM by −0.089 eV (−2.1%). The conduction-band bottom is set by our DFT code's gap, so depths below it from VASP's cells would change by as much against VASP's own.", "DD-RSH-CAM's share of exact exchange comes from the electronic permittivity in r²SCAN, and wasn't made self-consistent. Fitted to the screening in the random-phase approximation on r²SCAN's bands, its inverse range is 1.43 Å⁻¹.", "The search can still miss a lower structure. In 91 settled defects of a random sample, twelve further random starting structures at each charge that they held lowered the least energy at some Fermi level by over 0.1 eV in 11, in r²SCAN's first supercell. The median of those falls was 0.4 eV (17% of the gap), and the largest 1.9 eV. Counting unstable charges too, 27 of 424 states fell by over 0.1 eV. This record's values include no such further random structures.", "At a charge of +1, the search's last stage replaced its earlier state, for a gain of under 0.5 eV. That earlier state could still be the lower in a larger supercell or a hybrid.", "To scale any error here, 0.1 eV is 3% of this crystal's gap in HSE06. The tests and other runs of ours that the methods' notes cite mostly used earlier builds of the programs."], "on r²SCAN": ["Aligned by the mean electrostatic potential, HSE06's valence-band top lies 0.70 eV below r²SCAN's, and its conduction-band bottom 0.39 eV above r²SCAN's, whose gap is 2.24 eV with the supercell's settings. Unless it is said below, a deep level stays put while those edges move, so its depth changes by that edge's shift.", "With r²SCAN, VASP also relaxed the states that are stable or nearly so in a larger supercell, of 130 atoms whose images lie 12.4 Å apart, and corrected them likewise. That changed their energies by −0.19 eV at +1 and +0.02 eV at −1. The results include those changes, while the structures are the first cell's. Any other charge takes the change of the nearest one that was repeated. Counting from the valence-band top, the first cell alone gave (+1/−1) at 0.51 eV. A still larger cell might move (+1/−1) by up to as much again, either way.", "The level (+1/−1) takes more than one electron at once (negative U), and there the charge 0 lies 0.52 eV higher with its hole self-trapped (and its self-interaction taken out).", "At a charge of −1, it has 4 O at 2.13 Å, where Sr had 12 O at 2.76 Å (of which 8 O are now 3.01 to 3.63 Å away), and lies 1.0 Å off the site. At a charge of +1, it has 6 O at 2.08 to 2.84 Å, where Sr had 12 O at 2.76 Å (of which 6 O are now 3.05 to 3.58 Å away), and lies 0.7 Å off the site, and one O atom has moved 1.4 Å towards the defect's site, and two O have formed a bond of 1.50 Å.", "These further numbers aren't settled. The distortion that traps the hole costs 0.63 eV, so that its light would peak at 2.61 eV.", "With the Fermi level at the valence-band top, the formation energy is 2.68 eV at a charge of 0. By these runs that charge is never stable.", "O₂ is taken as no richer than at 1000 K and 1 bar, and all else is at 0 K. With the Fermi level less than 0.55 eV below the conduction-band bottom its energy is below zero, so it would form until it had pushed the Fermi level back.", "In such a compound of Ti, HSE06's gap may be too wide as well as too narrow, and the levels' depths err with it. The edges' error also passes into the formation energies of charged states, and of those with a shallow or localised carrier.", "The chemical potentials rest on energies at 0 K in r²SCAN, by our DFT code, of the elements, the host and any competing phases, each relaxed within its symmetry and searched for lower magnetic states in small cells. Those phases were picked from lists of known and predicted crystals by earlier calculations and learned potentials' estimates, so one may have been missed. Unmeasured cells that seem to be only the host with a little of the guest weren't counted.", "Between the charges +1 and −1 this Li's Bader charge changes by only 0.01 e, so the carriers that make that difference probably lie mostly on the host's atoms."], "on HSE06": ["Our DFT code then relaxed the perfect cell and three of the defect's structures in HSE06, on the same lattice. The perfect cell's atoms hardly moved. The valence-band top is the perfect cell's highest level, moved by HSE06's step from its k-point to the true top, and the gap of 3.3 eV is HSE06's by our DFT code.", "At each structure's end our DFT code searched for a lower electronic state, with the net spin free. The atoms were held in that search, so it can miss a state that is lower only once they have moved. For the states that count it found none more than 0.03 eV lower.", "With r²SCAN, VASP also relaxed the states that are stable or nearly so in a larger supercell, of 130 atoms whose images lie 12.4 Å apart, and corrected them likewise. That changed their energies by −0.19 eV at +1 and +0.02 eV at −1. HSE06 wasn't run in that cell, and its energies at those charges are given the same changes. A still larger cell might move a level by up to as much again, either way. Any other charge takes the change of the nearest one that was repeated.", "As the Fermi level rises through the gap, the defect's charge goes from +1 to −1. (+1/−1) lies 0.74 eV above the valence-band top and 2.59 eV below the conduction-band bottom. It takes more than one electron at once (negative U), and there the charge 0 lies 0.52 eV higher.", "Counting from the valence-band top, the study from r²SCAN's energies, in the same gap, has (+1/−1) at 0.62 eV.", "The defect's own relaxation in HSE06 gained 0.13 eV at +1, 0.18 eV at 0 and 0.08 eV at −1.", "In such a compound of Ti, HSE06's gap may be too wide as well as too narrow, and the levels' depths err with it."], "on DD-RSH-CAM": ["Our DFT code then relaxed the perfect cell and three of the defect's structures in DD-RSH-CAM, on the same lattice. The perfect cell's atoms hardly moved. The valence-band top is the perfect cell's highest level, moved by DD-RSH-CAM's step from its k-point to the true top, and the gap of 4.3 eV is DD-RSH-CAM's by our DFT code. DD-RSH-CAM's share of exact exchange falls from 100% at short range to 18% at long range, which is the inverse of the crystal's electronic permittivity, and is half way between at 0.3 Å. Where a band edge is made of d levels whose shell isn't full, DD-RSH-CAM's gap can be far too wide: by 1 to 3 eV in the monoxides from MnO to NiO (Liu et al., 2020, J. Phys.: Condens. Matter 32, 015502). In our tests it is 0.7 eV too wide in TiO₂, whose shell is empty, and in LiCoO₂, whose cobalt has no moment, it is 6.5 eV where HSE06 gives 4.2.", "At each structure's end our DFT code searched for a lower electronic state, with the net spin free. The atoms were held in that search, so it can miss a state that is lower only once they have moved. For the states that count it found none more than 0.03 eV lower.", "With r²SCAN, VASP also relaxed the states that are stable or nearly so in a larger supercell, of 130 atoms whose images lie 12.4 Å apart, and corrected them likewise. That changed their energies by −0.19 eV at +1 and +0.02 eV at −1. DD-RSH-CAM wasn't run in that cell, and its energies at those charges are given the same changes. A still larger cell might move a level by up to as much again, either way. Any other charge takes the change of the nearest one that was repeated.", "As the Fermi level rises through the gap, the defect's charge goes from +1 to −1. (+1/−1) lies 1.23 eV above the valence-band top and 3.04 eV below the conduction-band bottom. It takes more than one electron at once (negative U), and there the charge 0 lies 0.36 eV higher.", "Counting from the valence-band top, the study from r²SCAN's energies, in HSE06's gap of 3.3 eV, has (+1/−1) at 0.62 eV. That puts (+1/−1) 2.71 eV below HSE06's conduction-band bottom.", "At a charge of −1, it has 4 O at 2.05 to 2.08 Å, where Sr had 12 O at 2.76 Å (of which 8 O are now 3.05 to 3.74 Å away), and lies 1.1 Å off the site. At a charge of +1, it has 6 O at 2.00 to 2.72 Å, where Sr had 12 O at 2.76 Å (of which 6 O are now 3.08 to 3.63 Å away), and lies 0.9 Å off the site, and one O atom has moved 1.4 Å off its site, and two O have formed a bond of 1.44 Å.", "The defect's own relaxation in DD-RSH-CAM gained 0.20 eV at +1, 0.33 eV at 0 and 0.07 eV at −1.", "The following capture's numbers are only for information, and aren't settled, since one of its two states isn't counted as stable. At a charge of 0 the defect can capture an electron from the conduction-band bottom, which frees 3.41 eV. The atoms then move, by 2.4 amu^½ Å in mass-weighted distance, and give 1.33 eV to phonons, so the emission peaks at 2.08 eV. Of that relaxation, 0.38 eV is the correction for the cell's size, mostly for the ions' polarisation beyond it. The motion and its forces are only those within the cell. By the forces that set off that motion, the phonons' mean energy is 61 meV, and so the Huang–Rhys factor is 22. That makes the band 0.67 eV wide at half its height in the cold, and 0.74 eV at 300 K. The two states' parabolas cross 0.81 eV up, which is the classical barrier to capture without light. Any error in DD-RSH-CAM's gap passes into these energies. This capture is at the level (0/−1), 0.86 eV above the valence-band top and 3.41 eV below the conduction-band bottom. That isn't among the levels above, since the state at a charge of 0 misses being stable by 0.36 eV where it comes nearest. In that state, with one unpaired electron and 72% of the atoms' spin on one O, it has 6 O at 1.97 to 2.75 Å, where Sr had 12 O at 2.76 Å (of which 6 O are now 3.24 to 3.70 Å away), and lies 1.0 Å off the site."]}, "run_times": ["HSE06 single point, with a search for lower states, in our DFT code (60 atoms): 207 s on 8 vCPUs (AMD EPYC).", "HSE06 relaxation, with a search for lower states, in our DFT code, 4 runs (60 atoms): 83 to 944 s each on 8 vCPUs (AMD EPYC, Intel Xeon).", "HSE06 band edges of the host in our DFT code (5 atoms): 6 s on 16 vCPUs (AMD EPYC).", "DD-RSH-CAM single point, with a search for lower states, in our DFT code, 2 runs (60 atoms): 310 to 386 s each on 8 vCPUs (AMD EPYC, Intel Xeon).", "DD-RSH-CAM relaxation, with a search for lower states, in our DFT code, 5 runs (60 atoms): 120 to 1,777 s each on 8 vCPUs (AMD EPYC, Intel Xeon).", "DD-RSH-CAM band edges of the host in our DFT code (5 atoms): 7 s on 16 vCPUs (AMD EPYC).", "HSE06 single point of a reference in our DFT code, 2 runs (1 atoms): 10 to 17 s each on 8 vCPUs (AMD EPYC).", "r²SCAN single point, with a search for lower states, in our DFT code, 3 runs (60 atoms): 43 to 88 s each on 8 vCPUs (AMD EPYC, Intel Xeon).", "r²SCAN single point of a reference in our DFT code, 2 runs (1 atoms): 3 s each on 8 vCPUs (AMD EPYC)."]}